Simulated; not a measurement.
{"formula": "Ca4SnSb", "space_group": "P4/mmm", "property": "relaxed structure and formation energy", "method": {"name": "r²SCAN", "program": "dft", "known_error": "On alloys and other crystals with few anions or none in our tests, it missed measured formation enthalpies by 0.05 eV per atom and volumes by 1.5% on average. Its competing phases and elements may have used any of our builds. Put on one zero, their energies agreed within 0.13 meV per atom in nine of ten, but about one magnetic run in fifty ended in another state."}, "notes": ["A learned potential took the relaxation's first steps, and DFT finished it. No distortion of lower symmetry was looked for, except any that an order of spins or orbitals brings, so the crystal may be unstable against one.", "The values with spin–orbit coupling rest on a further run, with no atom moved. All the others leave it out.", "The hull is built from a list of measured and predicted phases of these elements, in the same method. Most of those were relaxed by a learned potential and then loosely by DFT, which in a few left the potential's cell as it was.", "The states at the Fermi level are averaged over about 0.1 eV.", "The formation energy is relative to fcc Ca, grey Sn and rhombohedral Sb.", "Our list of phases has no other structure of this formula, so none was compared.", "r²SCAN puts grey tin, the reference for Sn, about 0.1 eV per atom too far below white tin, the metal (against the real difference in Mehl et al., arXiv:2010.07168). So a metal's formation energy can be about 0.1 eV too high for each Sn atom, as our fit to measured intermetallics also finds, with a wide scatter. That changes its energy above the hull only where elemental Sn is a competing phase."], "structure": {"cell": {"a": 5.282, "c": 7.441}, "sites": [["Ca", "4i", 0, 0.5, 0.2454], ["Sn", "1a", 0, 0, 0], ["Sb", "1d", 0.5, 0.5, 0.5]], "relaxed_in": "r²SCAN", "before_relaxation": {"source": "a calculated one from the Alexandria database", "space_group": "P4/mmm", "cell": {"a": 5.296, "c": 7.471}, "sites": [["Ca", "4i", 0, 0.5, 0.2454], ["Sn", "1a", 0, 0, 0], ["Sb", "1d", 0.5, 0.5, 0.5]]}}, "values": {"formation_energy_eV_per_atom": -0.872, "energy_above_hull_meV_per_atom": 43, "cohesive_energy_eV_per_atom": 3.23, "band_gap_eV": 0.0, "states_at_fermi_level_per_eV_per_atom": 0.5, "unenhanced_sommerfeld_coefficient_mJ_per_K2_per_mol_of_atoms": 1.18, "density_g_per_cm3": 3.21, "volume_Å3_per_atom": 34.6, "magnetic_order": "none", "list_of_orders": [{"order": "parallel spins", "energy_meV_per_magnetic_atom": -2.4}, {"order": "no moments", "energy_meV_per_magnetic_atom": 0}], "formation_energy_with_spin_orbit_eV_per_atom": -0.873, "band_gap_with_spin_orbit_eV": 0.0, "states_at_fermi_level_with_spin_orbit_per_eV_per_atom": 0.5, "dimensions_of_bonding": 3, "is_polar": false, "nearest_neighbours_Å": {"Ca–Sn": 3.21, "Ca–Sb": 3.25}, "neighbours": {"Ca": "2 Sn at 3.21 Å, 2 Sb at 3.25 Å and 6 Ca (1 at 3.65, 4 at 3.73 and 1 at 3.79 Å)", "Sn": "8 Ca at 3.21 Å [cube]", "Sb": "8 Ca at 3.25 Å [cube]"}, "lowest_mixture_of_other_formulas": [{"formula": "Ca2Sb", "space_group": "I4/mmm", "share_of_atoms": 0.5, "formation_energy_eV_per_atom": -1.063, "structure_is_from": "the Materials Project"}, {"formula": "Ca2Sn", "space_group": "Pnma", "share_of_atoms": 0.5, "formation_energy_eV_per_atom": -0.766, "structure_is_from": "the Materials Project"}], "energy_above_that_mixture_meV_per_atom": 43}, "notes_on_the_results": {"notes": ["This is the lowest state found from seven collinear starts. The list's distances and energies, per Ca, are from rougher runs with fewer k-points, on the structure relaxed from parallel spins. With the two compared states relaxed and with the full k-points, the lowest of them loses its moments."]}, "run_times": {"relaxation_and_ground_state": ["The learned potential PET-MAD, first guess at the structure, which DFT may not use (6 atoms): 11 s on 4 vCPUs (AMD EPYC).", "r²SCAN single point, 13 runs: from 7 s (6 atoms, 216 k-points, light settings) to 41 s (6 atoms, 490 k-points, spin-polarised) on 4 vCPUs (AMD EPYC), summing to 5.0 min.", "r²SCAN relaxation (6 atoms, 245 k-points, 5 steps): 16 s on 4 vCPUs (AMD EPYC).", "r²SCAN single point with band energies (6 atoms, 216 k-points, bands at 123 k-points): 25 s on 4 vCPUs (AMD EPYC).", "r²SCAN single point with density of states (6 atoms, 108 k-points, 864-point k-mesh for the density of states): 12 s on 4 vCPUs (AMD EPYC).", "r²SCAN+SOC single point with density of states (6 atoms, 108 k-points, 864-point k-mesh for the density of states): 14 s on 16 vCPUs (AMD EPYC).", "Together these used 28 vCPU-minutes."]}}